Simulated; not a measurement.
{"formula": "KSrRhO3", "space_group": "C2/m", "property": "magnetocrystalline anisotropy and orbital moments", "method": {"name": "r²SCAN with spin–orbit coupling, by second variation with a local stand-in for r²SCAN's exchange–correlation kernel in the spins' response", "program": "dft", "known_error": "On 20 ferromagnetic metals in our tests, given their measured structures and orders, it had the measured easy direction for 15 and the anisotropy constant within a factor of two for 10, but another order can reverse its sign."}, "notes": ["These values belong to the calculated collinear order, which may well not be the real one, and another order would have others.", "The finest k-mesh has 1,800 points, with 112 empty bands and a smearing of 0.1 eV.", "In the calculated order, spins are opposed in all of the Rh–Rh pairs at 3.51 Å and in none at 3.94 Å. The real crystal's pattern can be another.", "An element's sites are numbered as they come in the structure.", "The remaining notes are on the crystal's structure and ground state.", "Without a U, r²SCAN can turn an insulating oxide or halide with moments into a metal.", "r²SCAN can give a metal moments that are too large, or that the real one lacks, and can choose the wrong order."], "caution": "The crystal's structure or ground state is in some doubt; see the notes after the results.", "values": {"anisotropy_constant_MJ_per_m3": null}, "structure": {"cell": {"a": 13.381, "b": 3.941, "c": 7.575, "beta": 105.94}, "sites": [["K", "4i", 0.1452, 0, 0.0675], ["Sr", "4i", 0.1518, 0, 0.5792], ["Rh", "4i", 0.496, 0, 0.7298], ["O", "4i", 0.0041, 0, 0.2781], ["O", "4i", 0.3451, 0, 0.6439], ["O", "4i", 0.3552, 0, 0.206]], "relaxed_in": "r²SCAN", "starting_structure": "a calculated one from the Alexandria database"}, "ground_state": {"method": "r²SCAN", "program": "dft", "energy_above_hull_meV_per_atom": 49, "magnetic_order": "antiferromagnetic"}, "notes_on_the_results": {"notes": ["None of the figures below is given as a value, since it is an oxide or a halide that comes out as a metal, which is often false and then spoils the anisotropy.", "Spin–orbit coupling is added to the collinear state by second variation. In r²SCAN the spin moments within atomic spheres are Rh ±1.00, O1 ±0.22, O2 ±0.19, O3 ±0.24 μB.", "The easiest direction comes out as [−0.11 0 1]. Spins along [1 0 0.80] cost 0.093 meV per magnetic atom more, and along b, the hardest, 0.140. The barrier between the first two is K = 0.155 MJ/m³, to within about 0.265 from the k-points and their smearing.", "Orbital moments within atomic spheres, in second variation, with the spins along [−0.11 0 1] and then along [1 0 0.80], and positive where parallel to the atom's spin: Rh 0.039 and 0.106; O1 0.008 and 0.003; O2 0.004 and 0.009; O3 0.005 and 0.010 μB.", "The remaining notes are on the crystal's structure and ground state.", "The ground state leaves out spin–orbit coupling, which is strong on Rh, and can change or remove the moments, and with them the order and any gap."]}, "run_times": {"this_property": ["r²SCAN single point with force-theorem magnetic anisotropy, 2 runs (12 atoms, 225 k-points, spin-polarised): 2.0 min and 9.3 min (1,800-point k-mesh for the non-self-consistent bands) on 16 vCPUs (Intel Xeon).", "pymatgen, Ewald sums of magnetic dipoles: 1 s on 4 vCPUs (AMD EPYC).", "Together these used 3.0 vCPU-hours."]}}